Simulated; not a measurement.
{"formula": "Zr3RuGa3", "space_group": "C2/m", "property": "relaxed structure and formation energy", "method": {"name": "r²SCAN", "program": "dft", "known_error": "On alloys and other crystals with few anions or none in our tests, it missed measured formation enthalpies by 0.05 eV per atom and volumes by 1.5% on average. Its competing phases and elements may have used any of our builds. Put on one zero, their energies agreed within 0.13 meV per atom in nine of ten, but about one magnetic run in fifty ended in another state."}, "notes": ["The hull is built from a list of measured and predicted phases of these elements, in the same method. Most of those were relaxed by a learned potential and then loosely by DFT, which in a few left the potential's cell as it was.", "In our tests the cohesive energies of 22 transition metals missed by 0.4 eV per atom on average, and a compound carries its elements' errors in proportion.", "The states at the Fermi level are averaged over about 0.1 eV.", "A label such as Zr1 counts that element's sites, in the structure's order.", "The formation energy is relative to ω-Zr (lower in r²SCAN than its usual form), hcp Ru and α-Ga.", "Our list of phases has no other structure of this formula, so none was compared."], "structure": {"cell": {"a": 10.301, "b": 3.97, "c": 13.406, "beta": 109.79}, "sites": [["Zr", "4i", 0.0286, 0, 0.3754], ["Zr", "4i", 0.1064, 0, 0.9224], ["Zr", "4i", 0.2416, 0, 0.2301], ["Ru", "4i", 0.2676, 0, 0.5957], ["Ga", "4i", 0.3736, 0, 0.4516], ["Ga", "4i", 0.3831, 0, 0.9263], ["Ga", "4i", 0.472, 0, 0.7716]], "relaxed_in": "r²SCAN", "before_relaxation": {"source": "a calculated one from the Alexandria database", "space_group": "C2/m", "cell": {"a": 10.474, "b": 3.83, "c": 13.796, "beta": 108.31}, "sites": [["Zr", "4i", 0.0231, 0, 0.3771], ["Zr", "4i", 0.1164, 0, 0.9264], ["Zr", "4i", 0.2361, 0, 0.2368], ["Ru", "4i", 0.2756, 0, 0.6161], ["Ga", "4i", 0.3723, 0, 0.4616], ["Ga", "4i", 0.3882, 0, 0.9249], ["Ga", "4i", 0.4889, 0, 0.7765]]}}, "values": {"formation_energy_eV_per_atom": -0.644, "energy_above_hull_meV_per_atom": 73, "cohesive_energy_eV_per_atom": 5.2, "band_gap_eV": 0.0, "states_at_fermi_level_per_eV_per_atom": 0.65, "unenhanced_sommerfeld_coefficient_mJ_per_K2_per_mol_of_atoms": 1.52, "density_g_per_cm3": 7.52, "volume_Å3_per_atom": 18.42, "magnetic_order": "none", "dimensions_of_bonding": 3, "is_polar": false, "nearest_neighbours_Å": {"Ru–Ga": 2.42, "Ga–Ga": 2.48, "Zr–Ga": 2.8}, "neighbours": {"Zr1": "6 Ga (2 at 2.80, 2 at 2.94 and 2 at 2.96 Å), 4 Ru (2 at 2.82, 1 at 3.14 and 1 at 3.20 Å) and 5 Zr at 3.39 to 3.76 Å [1 more Ga at 3.35 Å]", "Zr2": "7 Ga at 2.81 to 3.05 Å and 7 Zr at 3.47 to 3.76 Å", "Zr3": "6 Ga (1 at 2.82, 2 at 2.86 and 3 at 2.96 Å), 2 Ru at 3.09 Å and 6 Zr at 3.39 to 3.57 Å", "Ru": "4 Ga (2 at 2.42, 1 at 2.52 and 1 at 2.58 Å), 6 Zr at 2.82 to 3.20 Å and 2 Ru at 3.17 Å", "Ga1": "3 Ru (2 at 2.42 and 1 at 2.52 Å), 1 Ga at 2.48 Å and 5 Zr (1 at 2.82, 2 at 2.94 and 2 at 2.96 Å)", "Ga2": "2 Ga at 2.53 and 2.55 Å (97° apart) and 7 Zr at 2.81 to 3.05 Å", "Ga3": "1 Ga at 2.53 Å, 1 Ru at 2.58 Å and 7 Zr (2 at 2.80, 2 at 2.84 and 3 at 2.96 Å)"}, "lowest_mixture_of_other_formulas": [{"formula": "ZrGa", "space_group": "I4_1/amd", "share_of_atoms": 0.571, "formation_energy_eV_per_atom": -0.724, "structure_is_from": "the Materials Project"}, {"formula": "ZrRuGa", "space_group": "P-62m", "share_of_atoms": 0.429, "formation_energy_eV_per_atom": -0.709, "structure_is_by_analogy": true}], "energy_above_that_mixture_meV_per_atom": 73}, "notes_on_the_results": {"notes": ["DFT reaches this structure both by itself and after a learned potential has taken the relaxation's first steps. No distortion of lower symmetry was looked for, except any that an order of spins or orbitals brings, so the crystal may be unstable against one.", "No lower state came from starting with parallel or opposed spins."]}, "run_times": {"relaxation_and_ground_state": ["The learned potential PET-MAD, first guess at the structure, which DFT may not use (14 atoms): 10 s on 4 vCPUs (Intel Xeon).", "r²SCAN single point, 5 runs (14 atoms): from 21 s (144 k-points, light settings) to 30 s (36 k-points, spin-polarised) on 4 vCPUs (Intel Xeon), summing to 2.1 min.", "r²SCAN single point, 9 runs: from 16 s (14 atoms, 144 k-points, spin-polarised, light settings) to 65 s (28 atoms, 80 k-points, spin-polarised, light settings) on 16 vCPUs (Intel Xeon), summing to 4.7 min.", "r²SCAN relaxation, 2 runs (14 atoms, 7 steps): 16 s (60 k-points) and 30 s (144 k-points) on 16 vCPUs (Intel Xeon).", "r²SCAN single point with band energies (14 atoms, 200 k-points, bands at 253 k-points): 19 s on 16 vCPUs (AMD EPYC).", "Together these used 1.7 vCPU-hours."]}}